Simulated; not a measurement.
{"formula": "ZrPd7Sn2", "space_group": "I4/mmm", "property": "Bader charges", "method": {"name": "r²SCAN, with Bader's analysis of the density", "program": "our DFT code", "known_error": "In our tests on over 100 crystals, our DFT code's and VASP's mean charges of an element differed by 0.01 e in the median, and by about 0.3 e at most, in perchlorates, where our DFT code's match a calculation with all the electrons."}, "notes": ["Sites are numbered by element in the order of the structure's list, and are given only where an element's atoms differ by 0.05 e or more.", "A Bader charge is not an oxidation state: in a salt it's usually smaller, and in an alloy it also counts how the atoms share the space.", "Our own script averages the atoms' charges, and gives any maximum of the density on a bond between two like atoms of a non-metal or metalloid to those atoms.", "Electrons between the atoms, as in an electride, count as an atom's unless the density has a maximum there.", "The values leave out spin–orbit coupling."], "structure": {"cell": {"a": 4.028, "c": 22.095}, "sites": [["Zr", "2a", 0, 0, 0], ["Pd", "2b", 0, 0, 0.5], ["Pd", "4d", 0, 0.5, 0.25], ["Pd", "8g", 0, 0.5, 0.0889], ["Sn", "4e", 0, 0, 0.3298]], "relaxed_in": "r²SCAN", "starting_structure": "a calculated one from the Alexandria database"}, "values": {"mean_charges_e": {"Zr": 1.83, "Pd": -0.47, "Sn": 0.73}, "charges_of_unlike_sites_e": {"Pd1": -0.54, "Pd2": -0.38, "Pd3": -0.5}, "mean_basin_volumes_Å3": {"Zr": 12.5, "Pd": 18.7, "Sn": 17.9}}, "ground_state": {"method": "r²SCAN", "program": "our DFT code", "energy_above_hull_meV_per_atom": 67, "magnetic_order": "none"}, "run_times": {"this_property": ["Our DFT code, r²SCAN single point with Bader charges (10 atoms, 576 k-points): 19 s on 4 vCPUs (AMD EPYC)."]}}